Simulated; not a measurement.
{"formula": "La2InSe", "space_group": "Cmcm", "property": "optical response and colour of a metal", "method": {"name": "r²SCAN+rVV10", "program": "dft", "known_error": "In our tests on 21 metals, its reflectance near 633 nm missed the measured one by 4 percentage points in the median, but by 19 to 28 in copper, TiN and AuAl₂, and in an earlier test by 38 in VN."}, "notes": ["The spectrum is that of independent particles, without local fields or spin–orbit coupling. The free electrons' damping isn't calculated, but taken as 0.1 eV. The transitions between bands are smeared by 0.1 eV, and their lifetimes, which would smooth peaks and dips, are left out.", "A reflectance is a flat surface's at normal incidence, and the colour is that of its mirror reflection in daylight. They and ε are means over polarisations. The film is free-standing and has that mean ε, and the sunlight is AM1.5G. The sphere is far smaller than the wavelength, and a value for a range is a mean over photon energy.", "r²SCAN+rVV10 misplaces the f levels of La, so the transitions from or to them are unreliable.", "The lowest plasmon is taken as the first energy at which ε₁ rises through zero with an ε₂ under 2, or under 5 if that zero is sharp. The strongest peak of energy loss can lie far higher. Over 8 eV ε₁ often grazes zero, so the plasmon can be many eV wide, and another zero could have counted. Its energy hasn't been tested against measurement."], "values": {"unscreened_plasma_energy_of_free_electrons_eV": 2.64, "least_unscreened_plasma_energy_over_polarisations_eV": 2.01, "polarisation_of_plasmon_and_onset": "along c", "lowest_plasmon_eV": 11.37, "interband_onset_eV": null, "reflectance_percent": {"450 nm": 33, "550 nm": 40, "633 nm": 44, "650 nm": 44}, "permittivity_at_633_nm": {"ε1": -0.05, "ε2": 11}, "interband_ε2": {"0.5 eV": 42, "0.75 eV": 32, "1 eV": 25, "1.25 eV": 17, "1.5 eV": 11, "2 eV": 10, "3 eV": 5.9, "5 eV": 8.8}, "plasmonic_quality_−ε1/ε2_at_633_nm": 0.0, "colour_CIELAB": {"L*": 69, "a*": 1, "b*": 9, "C*": 9}, "sunlight_absorbed_by_an_opaque_piece_percent": 53, "daylight_through_a_10_nm_film_percent": 45, "width_of_hyperbolic_range_eV": 0.0, "absorption_of_a_small_sphere_in_water_um2_per_um3": {"400 to 700 nm": 26, "700 to 1350 nm": 9.6}, "mean_interband_ε2_from_800_to_2500_nm": 25}, "structure": {"cell": {"a": 4.502, "b": 24.437, "c": 4.435}, "sites": [["La", "4c", 0, 0.07, 0.25], ["La", "4c", 0, 0.3151, 0.25], ["In", "4c", 0, 0.4598, 0.25], ["Se", "4c", 0, 0.1924, 0.25]], "relaxed_in": "r²SCAN+rVV10", "starting_structure": "a guess, made by putting other elements into a known structure and scaling its cell"}, "ground_state": {"method": "r²SCAN+rVV10", "program": "dft", "energy_above_hull_meV_per_atom": 41, "magnetic_order": "none"}, "notes_on_the_results": {"notes": ["The free electrons' plasma energy is 2.64 eV (2.3 along a, 2.0 along b and 3.4 along c). The plasmon is given for light polarised along c, where the crystal conducts best. That polarisation's ε₁ first rises through zero at 2.50 eV, but with an ε₂ of 5.8 that is too damped to count as a plasmon. The lowest zero that is sharp, or has little loss, is the plasmon at 11.37 eV. By axis, the lowest plasmons are: none under 8 eV (a zero at 0.39 eV is too damped) along a, 6.78 eV (a zero at 0.29 eV is too damped) along b and none under 8 eV (a zero at 2.50 eV is too damped) along c.", "Up to 8 eV, the mean ε₂ of the transitions between bands has a local peak of 9.4 at 5.4 eV. For light polarised along c, the ε₂ of the transitions between bands is already over 1 at 0.3 eV, the lowest energy that is looked at, so no onset is given. A clear window, in which it stays under 1 just above the plasmon, is looked for only where the plasmon lies under 5 eV.", "At 633 nm, by axis, ε is −0.91 + 10i along a, 1.8 + 12i along b and −1.1 + 9.6i along c. Depending on the polarisation, it reflects 45% along a, 42% along b and 44% along c, a contrast of 3 points.", "Between 0.5 and 5 eV, a small sphere of it in water absorbs with its most prominent peak at 3.04 eV, where its cross-section for each volume is 32 μm² per μm³ and ε is 0.79 + 4.8i for the polarisation that absorbs most. By 5 eV that cross-section has risen further, to 43. The sphere's plasmon needs ε₁ near −3.5 and a small ε₂.", "From 1.47 eV to 2.79 eV, ε₁ is negative for one polarisation and positive for another, and that is the widest of several such stretches. But to count as hyperbolic it has to be larger in size than ε₂ in both, and no such range is 0.05 eV wide. Within that stretch it comes nearest at 1.78 eV, where ε is 0.59 + 13i along a, 1.7 + 11i along b and −1.6 + 10i along c."]}, "run_times": {"this_property": ["r²SCAN+rVV10 single point with independent-particle optics (8 atoms, 240 k-points, 166 bands, k·p interpolation between the k-points): 2.5 min on 4 vCPUs (AMD EPYC)."]}}